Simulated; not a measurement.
{"formula": "Ga8BiAs7", "space_group": "F-43m", "property": "lattice thermal conductivity", "of": {"temperature_K": 300}, "method": {"name": "the phonons' Boltzmann equation with three-phonon, four-phonon and isotope scattering, and wave-like tunnelling between branches, on forces from r²SCAN", "program": "The DFT code, phono3py 4.13 and FourPhonon 1.3, with our own scripts for the force constants", "known_error": "In our test of r²SCAN near 300 K on 44 crystals that are bonded in three dimensions, it lay typically 13% above single crystals' measured values and 50% above polycrystals', and one in ten was off by a factor of 2."}, "notes": ["The conductivity is the ordered model's. Scattering by disorder is left out, so the disordered alloy's may be several times lower, above all where it mixes unlike masses.", "The conductivity is a mean over directions, for the perfect lattice as it is at 0 K, whether or not that survives to this temperature.", "The force constants were fitted to the forces in 54 randomly displaced supercells, without the long-range forces of Born charges, for which the crystal's gap in r²SCAN is too narrow.", "The strongest bonds set the cubic forces' share, which says little of a loosely held atom.", "The carriers' medians are weighted by the heat that each mode carries, and that of the free path needn't be the product of the other two. These medians follow whichever modes still carry the heat, so more scattering can raise them.", "Branches are counted from the lowest at each wavevector.", "The phonons' mesh has 343 wavevectors, and a listed mode's share of the heat is that of all its equivalent wavevectors together. The modes nearest Γ also stand for the longer waves that the mesh misses, so their shares, and those of the lowest frequencies, depend on the mesh.", "Tunnelling between branches is in the conductivity, and is left out of the shares of the heat and of the medians. Tunnelling isn't calculated again for any figure in grains, with one isotope or without four-phonon scattering.", "The grains' walls are taken to scatter every phonon.", "This cell is nearly made up of copies of a smaller one, whose branches it folds together, so tunnelling's share isn't settled. In our test, on structures that a learned potential relaxed and with its forces, practically pure MgO, Si and AlN in cells of 16 to 64 atoms got 11 to 25% less conductivity than in their own cells, and up to 22% of it counted as tunnelling, against under 1%.", "Wavevectors q are in the reciprocal axes of the conventional cell.", "The vibrations are calculated without spin–orbit coupling, which can shift them with such heavy atoms.", "The remaining notes are on the crystal's structure and ground state.", "Without spin–orbit coupling, the gap in r²SCAN of a compound of Pb, Bi or Po can be far wider than the real one, as it is in PbTe and Bi₂Te₃.", "With spin–orbit coupling a gap in r²SCAN is usually too narrow, so it needn't be nearer the real one than the gap without."], "values": {"conductivity_W_per_m_K": 18, "isotopically_pure_conductivity_W_per_m_K": 19, "conductivity_in_100_nm_grains_W_per_m_K": 8.2, "lattice_thermal_diffusivity_mm2_per_s": 11, "isochoric_heat_capacity_MJ_per_m3_K": 1.63, "heat_carriers": {"median_free_path_nm": 110, "median_speed_km_per_s": 2.3, "median_lifetime_ps": 67, "percent_of_heat_capacity_that_carries_half_the_heat": 1.8}, "frequency_below_which_heat_is_carried_cm-1": {"50%": 48, "90%": 113}, "percent_of_heat_by_frequency_cm-1": {"0 to 20": 8, "20 to 40": 34, "40 to 60": 19, "60 to 80": 12, "80 to 100": 11, "100 to 120": 7, "120 to 140": 3, "140 to 160": 2, "over 160": 4}, "percent_of_heat_by_branch": {"1": 21, "2": 18, "3": 16, "4": 6, "5": 3, "6": 3, "7 to 48": 33}, "modes_that_carry_the_most_heat": [{"branch": 3, "at": "q = (1/7, 1/7, 1/7)", "equivalent_wavevectors": 8, "frequency_cm-1": 35, "speed_km_per_s": 4.7, "lifetime_ps": 140, "percent_of_heat": 7.6}, {"branch": 3, "at": "q = (2/7, 0, 0)", "equivalent_wavevectors": 6, "frequency_cm-1": 36, "speed_km_per_s": 4.1, "lifetime_ps": 190, "percent_of_heat": 5.8}, {"branch": 1, "at": "q = (3/7, 1/7, 1/7)", "equivalent_wavevectors": 24, "frequency_cm-1": 35, "speed_km_per_s": 2.4, "lifetime_ps": 130, "percent_of_heat": 4.3}, {"branch": 2, "at": "q = (1/7, 1/7, 1/7)", "equivalent_wavevectors": 8, "frequency_cm-1": 18, "speed_km_per_s": 2.3, "lifetime_ps": 300, "percent_of_heat": 4.1}, {"branch": 1, "at": "q = (1/7, 1/7, 1/7)", "equivalent_wavevectors": 8, "frequency_cm-1": 18, "speed_km_per_s": 2.3, "lifetime_ps": 300, "percent_of_heat": 4.1}, {"branch": 1, "at": "q = (2/7, 2/7, 0)", "equivalent_wavevectors": 12, "frequency_cm-1": 25, "speed_km_per_s": 2.0, "lifetime_ps": 300, "percent_of_heat": 3.5}, {"branch": 1, "at": "q = (2/7, 0, 0)", "equivalent_wavevectors": 6, "frequency_cm-1": 24, "speed_km_per_s": 2.7, "lifetime_ps": 180, "percent_of_heat": 2.4}, {"branch": 2, "at": "q = (2/7, 0, 0)", "equivalent_wavevectors": 6, "frequency_cm-1": 24, "speed_km_per_s": 2.7, "lifetime_ps": 180, "percent_of_heat": 2.4}], "heat_capacity_weighted_anharmonic_linewidth_percent_of_frequency": 0.53, "cubic_forces_at_classical_thermal_displacements_percent_of_harmonic": 16, "four_phonon_percent_of_heat_carrying_phonons_scattering": 9, "tunnelling_percent_of_conductivity": null}, "structure": {"cell": {"a": 11.507}, "sites": [["Ga", "16e", 0.1312, 0.1312, 0.1312], ["Ga", "16e", 0.6246, 0.6246, 0.6246], ["Bi", "4a", 0, 0, 0], ["As", "4b", 0.5, 0.5, 0.5], ["As", "24g", 0.0001, 0.25, 0.25]], "relaxed_in": "r²SCAN", "starting_structure": "an ordered model of a disordered alloy, made by putting other elements into a structure from the Materials Project or the Crystallography Open Database and relaxing it with the learned potential PET-OMat"}, "ground_state": {"method": "r²SCAN", "program": "dft", "energy_above_hull_meV_per_atom": 37, "magnetic_order": "none"}, "notes_on_the_results": {"notes": ["The conductivity would be 11% higher without four-phonon scattering, and 2% lower in the relaxation-time approximation.", "Our own correction for the longest sound waves, which phono3py's mesh samples poorly, gives 13% of the conductivity.", "A separate calculation of its harmonic spectrum, by frozen waves, found no imaginary mode at its own wavevectors."]}, "run_times": {"this_property": ["Drawing of randomly displaced supercells: 1 s on 4 vCPUs (Intel Xeon).", "r²SCAN single point, 58 runs: from 26 s (48 atoms, 18 k-points) to 2.2 min (80 atoms, 3×3×3 k-mesh) on 16 vCPUs, summing to 49 min.", "phono3py and FourPhonon, phonon Boltzmann transport with three-phonon scattering and randomly sampled four-phonon processes, after a fit of force constants to given forces (16 atoms, 343 three-phonon q-points): 50 s on 16 vCPUs (Intel Xeon).", "Together these used 13 vCPU-hours."]}}